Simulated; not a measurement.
{"formula": "BiPd2O4", "space_group": "P-1", "property": "surface energy and work function", "of": {"face": "(0 1 -1)", "terminations": ["O, with O at 0.16 Å and Bi at 0.32 Å beneath it as cut", "O, with O at 0.24 Å and 3 Pd at 1.11 Å beneath it as cut"]}, "method": {"name": "r²SCAN on a slab", "program": "dft", "known_error": "In our r²SCAN tests, work functions were 0.2 eV too low on average and up to 0.7 (37 faces of 16 crystals), and five elements' mean surface energies within 21% of measurement; compounds' are untested."}, "notes": ["Those differ slightly, which adds to the error of any difference between the runs, and can by itself fail a check.", "The slab was started in the crystal's magnetic order, and no other was tried at the face.", "The surface stress is rough: in our test on one face of a metal, it went from 0.8 to 1.9 N/m with the mesh and the thickness.", "The slab's two sides differ, so its energy and stress are their means, and any pair of numbers is in the order of the terminations.", "The slab is bare and stoichiometric. A learned potential (PET-OMat) chose its cut and starting positions, from which r²SCAN relaxed it, with its middle held. A reconstruction may have been missed, and no other thickness was tried.", "The values leave out spin–orbit coupling."], "values": {"mean_surface_energy_J_per_m2": 1.23, "work_function_eV": [4.91, 6.08], "mean_tensile_surface_stress_averaged_over_directions_N_per_m": 0.9, "outer_atoms_move_out_from_slab_middle_A": [{"O": 0.08}, {"O": -0.14}]}, "structure": {"cell": {"a": 5.735, "b": 6.07, "c": 6.44, "alpha": 114.6, "beta": 95.96, "gamma": 111.5}, "sites": [["Bi", "2i", 0.3594, 0.7409, 0.6488], ["Pd", "1a", 0, 0, 0], ["Pd", "1b", 0, 0, 0.5], ["Pd", "1c", 0, 0.5, 0], ["Pd", "1e", 0.5, 0.5, 0], ["O", "2i", 0.0172, 0.3676, 0.2445], ["O", "2i", 0.141, 0.8962, 0.2273], ["O", "2i", 0.3355, 0.3615, 0.6462], ["O", "2i", 0.3746, 0.1456, 0.9916]], "relaxed_in": "r²SCAN", "starting_structure": "a calculated one from the Materials Project", "slab": {"atoms": 28, "thickness_A": 10.3, "surface_cell": {"a": 5.73, "b": 6.77, "gamma": 64.7}}}, "ground_state": {"method": "r²SCAN", "program": "dft", "energy_above_hull_meV_per_atom": 0, "magnetic_order": "none"}, "notes_on_the_results": {"notes": ["The cut breaks 8.6 Pd–O (1.98 to 2.05 Å) and 5.7 Bi–O (2.25 to 2.67 Å) bonds per nm², besides 2.9 Bi–O (2.75 Å) contacts, for the two new faces together."]}, "run_times": {"this_property": ["The learned potential PET-OMat, first guess at the structure, which DFT may not use (14 atoms): 13 s on 4 vCPUs (AMD EPYC).", "The learned potential PET-OMat, screening and relaxations of candidate slabs, 4 runs (at most 96 atoms): from 70 s (1 face) to 6.0 min (12 faces) on 16 vCPUs, summing to 11 min.", "r²SCAN relaxation in a fixed cell, 4 runs (spin-polarised, cell with vacuum): from 2.8 min (28 atoms, 42 k-points, 6 steps) to 5.1 min (28 atoms, 42 k-points, 10 steps) on 16 vCPUs (AMD EPYC), summing to 16 min.", "r²SCAN single point, 11 runs (spin-polarised): from 2.2 min (14 atoms, 1,040 k-points) to 5.5 min (42 atoms, 81 k-points, cell with vacuum) on 16 vCPUs (AMD EPYC), summing to 36 min.", "r²SCAN single point with band energies (42 atoms, 81 k-points, bands at 20 k-points, spin-polarised, cell with vacuum): 6.2 min on 16 vCPUs (AMD EPYC).", "r²SCAN single point (56 atoms, 45 k-points, spin-polarised, cell with vacuum): 11 min on 16 vCPUs (AMD EPYC).", "Together these used 21 vCPU-hours.", "These runs were for 4 cuts of its faces together."]}}